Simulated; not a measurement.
{"formula": "Ca3Fe2Si3O12", "space_group": "Ia-3d", "property": "orbital make-up of the electronic states", "method": {"name": "r²SCAN+U (U = 2.5 eV on Fe), with Löwdin's projections of the states", "program": "our DFT code", "known_error": "In our tests on eleven compounds of Cr to Ni, VASP's U, which acts on other orbitals than our DFT code's, gave the d states 1 to 9 points more of the valence edge, in one made the lowest empty state another band's, and moved the d states' centre up by up to 0.4 eV and the anion's p down by up to 0.6 in the five where those were compared, while another choice of orbitals often changes a share by 10 to 60% of itself."}, "notes": ["Our DFT code projects the states on free atoms' orbitals, made orthogonal by Löwdin's method, and our own script averages over energy, so counts and shares are approximate.", "A shell's centre is the mean energy of the middle 80% of its filled states, over all its element's atoms, and its marks are the means around their 10% and 90% points. Its count includes its share of the bonds, so a formally empty shell has one too.", "What a shell has below the lowest energy that is counted, as in the 2s bands of N, O and F, is left out, so its count can be short.", "Energies are from the valence-band top, and states are counted down to −12 eV. A shell may have gaps between its marks, so its centre is a mean and needn't be a level. Weight in a distant band can pull a mark far out, and the centre too.", "The U lowers the filled states of the shell that it acts on and raises the empty ones, so these figures depend on its size.", "The shares of the highest filled and the lowest empty state are means over any states that are degenerate with them. Those within 0.3 eV can differ, since a flatter band nearby can outweigh that state.", "The rest of the states lies in shells that aren't named, such as most elements' outer s, or in no orbital, as between the atoms. Most metals' empty p shells aren't projected on, so their neighbours' counts and shares take in part of that weight.", "The empty d shell of Ca is projected on for the shares, and not for the counts.", "The d shell of Ca is wide enough to take in part of the neighbours' states, so its weight in the filled states can be too high.", "The remaining notes are on the crystal's structure and ground state.", "In our tests on oxides, the gap in r²SCAN with a U missed measured ones by 0.5 eV on average, and was about as often too wide as too narrow.", "r²SCAN+U can choose the wrong magnetic order, or give one to a crystal that really has none."], "values": {"filled_shells": {"Fe 3d": {"electrons_per_atom": 5.6, "centre_eV": -5.6, "lower_mark_eV": -7.1, "upper_mark_eV": -1.7}, "Si 3p": {"electrons_per_atom": 0.9, "centre_eV": -4.1, "lower_mark_eV": -5.7, "upper_mark_eV": -2.1}, "O 2p": {"electrons_per_atom": 5.2, "centre_eV": -2.52, "lower_mark_eV": -5.5, "upper_mark_eV": -0.6}}, "shares_within_0.3_eV_of_the_valence_band_top_percent": {"O 2p": 84, "Fe 3d": 12, "Ca 3d": 1, "Si 3p": 1, "the rest": 3}, "shares_within_0.3_eV_of_the_conduction_band_bottom_percent": {"Fe 3d": 91, "O 2p": 7, "Si 3p": 1, "the rest": 1}, "shares_of_the_highest_filled_state_percent": {"O 2p": 84, "Fe 3d": 12, "Ca 3d": 1, "Si 3p": 1, "the rest": 2}, "shares_of_the_lowest_empty_state_percent": {"Fe 3d": 90, "O 2p": 5, "Ca 3d": 1, "the rest": 3}}, "structure": {"cell": {"a": 12.071}, "sites": [["Ca", "24c", 0.125, 0, 0.25], ["Fe", "16a", 0, 0, 0], ["Si", "24d", 0.375, 0, 0.25], ["O", "96h", 0.0395, 0.049, 0.6558]], "relaxed_in": "r²SCAN+U (U = 2.5 eV on Fe)", "starting_structure": "a measured one from the Crystallography Open Database"}, "ground_state": {"method": "r²SCAN+U", "program": "our DFT code", "energy_above_hull_meV_per_atom": 0, "magnetic_order": "antiferromagnetic"}, "run_times": {"this_property": ["Our DFT code, r²SCAN+U single point with density of states, 2 runs (160 atoms, 3×3×3 k-mesh, 5×5×5 k-mesh for the density of states, spin-polarised): 11 to 12 min each on 32 vCPUs (AMD EPYC).", "Of these, the runs added for the analysis of the shells (methods run: r²SCAN+U) used 6.0 vCPU-hours.", "Of these, the runs added for the analysis of the band edges (methods run: r²SCAN+U) used 6.3 vCPU-hours.", "A calculation may also rest on runs that weren't added for it."]}}